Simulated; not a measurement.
{"formula": "Ba2YAlSe5", "space_group": "P-1", "property": "point defect", "of": {"defect": "Mg on Y's site"}, "method": {"name": "r²SCAN+rVV10 supercell at one k-point, searched from several starting structures in PBEsol, corrected for its size, and set against HSE06's band edges", "program": "VASP 6.6.1, with our DFT code for the band edges and the permittivity, and pydefect 0.10.1 for the correction", "known_error": "Twenty-four acceptors' levels were 0.26 eV from measured ones on average, and mostly too deep, and localised holes were up to 0.8 eV too deep; formation energies were 0.5 eV off for Schottky and Frenkel pairs, nearly all in halides, and a like calculation of neutral oxygen vacancies was 0.8 eV off."}, "notes": ["Charges from +3 to −1 were calculated, in a supercell of 54 atoms whose images lie 10.6 Å apart. There, at one mean-value k-point, away from Γ, VASP relaxed 15 defect structures with PBEsol, and then, with r²SCAN+rVV10, the best at each charge that the defect held. A relaxation stops, often at its first step in the second functional, once it is predicted to gain under 4 meV more in the first or 8 meV in the second, and that gain is counted. One that runs out of steps may have up to 50 meV left. The size correction (after Kumagai and Oba) uses a static permittivity of 11.5 to 12.5 by axis.", "The remaining notes are on the crystal's structure and ground state.", "The gap in r²SCAN+rVV10 is typically 20 to 30% too narrow, by our tests."], "caution": "Some of these results are doubtful; see the notes after them.", "values": {"host_band_gap_eV": 2.53, "stable_charges": [1, 0, -1], "transition_levels": [{"charges": "+1/0", "above_valence_band_eV": 0.43, "below_conduction_band_eV": 2.1}, {"charges": "0/-1", "above_valence_band_eV": 0.52, "below_conduction_band_eV": 2.01, "kind": "hole localised at the defect"}], "formation_energy_with_fermi_level_at_valence_band_top_eV": {"+1": 0.47, "0": 0.91, "-1": 1.43}, "formation_energy_with_fermi_level_in_mid_gap_eV": 0.16, "growth_for_these_energies": {"favours_the_defect": "most", "chemical_potentials_from_elements_at_0_K_eV": {"Mg": -2.79, "Y": -5.52}, "in_equilibrium_with": ["solid MgSe from the Materials Project", "solid Ba₂AlSe₄ (structure by analogy)"]}, "unpaired_electrons": {"+1": 0, "0": 1, "-1": 0}, "capture_of_a_carrier": {"charge_before": 0, "captures": "electron", "zero_phonon_line_eV": 2.01, "relaxation_energy_eV": 0.8, "mean_phonon_energy_meV": 21, "huang_rhys_factor": 38.3, "classical_barrier_to_nonradiative_capture_eV": 0.45, "emission_peak_if_radiative_eV": 1.21, "emission_width_at_300_K_eV": 0.49}}, "structure": {"cell": {"a": 7.293, "b": 8.683, "c": 9.424, "alpha": 103.57, "beta": 102.9, "gamma": 107.46}, "sites": [["Ba", "2i", 0.1308, 0.4759, 0.2893], ["Ba", "2i", 0.1627, 0.991, 0.2951], ["Y", "2i", 0.4977, 0.2295, 0.998], ["Al", "2i", 0.3044, 0.3717, 0.6899], ["Se", "2i", 0.008, 0.7582, 0.5057], ["Se", "2i", 0.2037, 0.9108, 0.9453], ["Se", "2i", 0.2117, 0.4076, 0.9252], ["Se", "2i", 0.4815, 0.6499, 0.6876], ["Se", "2i", 0.488, 0.1866, 0.6852]], "relaxed_in": "r²SCAN+rVV10", "starting_structure": "a guess, made by putting other elements into another crystal's structure, and relaxing or resizing it with learned potentials"}, "ground_state": {"method": "r²SCAN+rVV10", "program": "our DFT code", "energy_above_hull_meV_per_atom": 0, "magnetic_order": "none"}, "notes_on_the_results": {"notes": ["Aligned by the mean electrostatic potential, HSE06's valence-band top lies 0.30 eV below r²SCAN+rVV10's, and its conduction-band bottom 0.17 eV above r²SCAN+rVV10's, whose gap is 2.06 eV with the supercell's settings. Unless it is said below, a deep level stays put while those edges move, so its depth changes by that edge's shift.", "At the level (0/−1) the hole is localised on a pair of Se that were 3.99 Å apart. Its energy is taken from the orbital that it empties, in the distorted cell with that orbital filled, since r²SCAN would spread it out, and moves with the valence-band top from r²SCAN to HSE06.", "At a charge of −1, it has 4 Se at 2.65 to 2.69 Å, where Y had 6 Se at 2.80 to 3.03 Å (of which 2 Se are now 3.34 to 3.41 Å away), and lies 0.3 Å off the site. At a charge of +1, it has 6 Se at 2.68 to 2.82 Å, where Y had 6 Se at 2.80 to 3.03 Å, and lies 0.6 Å off the site, and 2 Se atoms have moved 0.7 Å towards the defect's site, and two Se have formed a bond of 2.44 Å. At a charge of 0 the defect has the localised hole. It is shared by two Se, which close from 3.99 to 3.29 Å and hold 46% and 32% of its orbital.", "At a charge of 0 the defect can capture an electron from the conduction-band bottom, which frees 2.01 eV. The atoms then move, by 7.3 amu^½ Å in mass-weighted distance, and give 0.80 eV to phonons, so the emission peaks at 1.21 eV. Of that relaxation, 0.17 eV is the correction for the cell's size, mostly for the ions' polarisation beyond it. The motion and its forces are only those within the cell. By the forces that set off that motion, the phonons' mean energy is 21 meV, and so the Huang–Rhys factor is 38. That makes the band 0.31 eV wide at half its height in the cold, and 0.49 eV at 300 K. The two states' parabolas cross 0.45 eV up, which is the classical barrier to capture without light. Any error in HSE06's gap passes into these energies. Stiff modes rule the phonons' mean energy, so the Huang–Rhys factor is a lower bound. In our tests in GaN, this method's emission peaks were 0.15 to 0.9 eV too low.", "With the Fermi level less than 1.10 eV below the conduction-band bottom its energy is below zero, so it would form until it had pushed the Fermi level back.", "The charge 0 is stable by only 0.05 eV, which is within this method's error, so it may not be stable at all. This Mg has no valence electron left to give once the defect's charge is −1, so at +1 the further holes are on the host's atoms. Only the nearest neighbours are listed, so longer bonds may be left out. HSE06 often makes so wide a gap too narrow, by a few tenths of an eV or, in the widest, by over 2 eV, so levels may lie further from one edge or both than is given, and one just inside the true gap may be missed. The edges' error also passes into the formation energies of charged states, and of those with a shallow or localised carrier."]}, "run_times": {"this_property": ["Our DFT code, r²SCAN single point (18 atoms, 24 k-points): 19 s on 4 vCPUs (AMD EPYC).", "Our DFT code, r²SCAN single point (18 atoms, 80 k-points): 17 s on 16 vCPUs (AMD EPYC).", "Our DFT code, r²SCAN single point with band energies, 3 runs (18 atoms, 24 k-points): from 10 s (bands at 14 k-points) to 22 s (bands at 93 k-points) on 16 vCPUs (AMD EPYC), summing to 44 s.", "Our DFT code, HSE06 single point with band energies (18 atoms, 24 k-points, bands at 1 k-point): 3.9 min on 32 vCPUs (Intel Xeon).", "Our DFT code, r²SCAN single point with band energies (18 atoms, 36 k-points, bands at 4 k-points): 8 s on 16 vCPUs (AMD EPYC).", "Our DFT code, r²SCAN DFPT Γ-point phonons, permittivity and Born charges with their ground state (18 atoms, 36 k-points, further k-points of its own for the field's response): 94 s on 16 vCPUs (AMD EPYC).", "pydefect, finite-size charge corrections, 24 runs: 1 to 3 s each on 4 vCPUs (AMD EPYC), summing to 52 s.", "Its runs, timed or not, include those on the perfect crystal, and any on an element, but not those behind its hull of competing phases."]}}